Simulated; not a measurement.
{"formula": "Sr2AuN", "space_group": "Cmcm", "property": "dilute substitutional solute", "of": {"solute": "Al"}, "method": {"name": "r²SCAN supercell, relaxed in a fixed cell and corrected for its strain", "program": "dft", "known_error": "In pure non-magnetic metals, plain r²SCAN missed 22 measured heats of solution by 0.13 eV on average and up to 0.5, 32 changes of volume by 0.6 Å³ and up to 3.8, with transition metals' the worst, and 18 bindings with a vacancy by 0.07 eV and up to 0.2, and all three heats at saturation were 0.3 to 0.7 eV too high; no compound was checked."}, "notes": ["One atom of Al took the place of one of Sr or Au or N in a supercell of 72 atoms that repeats every 11.1 Å, and the atoms were relaxed in the fixed cell. Each of four unlike sites was calculated.", "An element's sites are numbered in the order in which the structure lists them.", "The values leave out spin–orbit coupling."], "caution": "Some of these results are doubtful; see the notes after them.", "values": {"replaces": "Sr", "site": ["Sr", "4c", 0, 0.2854, 0.25], "heat_of_solution_from_its_element_eV": -2.06, "chemical_potential_of_the_replaced_atom_for_that_heat_from_its_element_eV": -0.72, "heat_of_solution_at_saturation_eV": 1.03, "change_of_volume_Å3_per_solute_atom": -22.0}, "structure": {"cell": {"a": 3.751, "b": 19.083, "c": 5.252}, "sites": [["Sr", "4c", 0, 0.1003, 0.25], ["Sr", "4c", 0, 0.2854, 0.25], ["Au", "4c", 0, 0.4602, 0.25], ["N", "4c", 0, 0.6921, 0.25]], "relaxed_in": "r²SCAN", "starting_structure": "a measured one from the Crystallography Open Database"}, "ground_state": {"method": "r²SCAN", "program": "dft", "energy_above_hull_meV_per_atom": 3, "magnetic_order": "none"}, "notes_on_the_results": {"notes": ["Its heat of solution on Sr2 is −2.06 eV, counted from fcc Al (space group Fm-3m), so dissolving it gives off heat. By these energies the host can't form from its gas at 1000 K and 1 bar, so that is in the growth that needs the least of it, with a chemical potential, counted from the element at 0 K, of −0.72 eV for Sr, in equilibrium with solid SrAu from the Materials Project, solid SrN from the Materials Project and solid Sr₈AuN₄ from Alexandria. The heat would be −0.79 eV on Sr1, 0.42 eV on Au and 2.39 eV on N. At saturation the heat on Sr2 is 1.03 eV, with chemical potentials, counted from the elements at 0 K, of −3.10 eV for Al and −0.72 eV for Sr, in equilibrium with solid SrAu from the Materials Project, solid SrN from the Materials Project, solid Sr₃Al₂N₄ from the Materials Project and solid Sr₈AuN₄ from Alexandria. That heat depends on how stable solid Sr₈AuN₄ really is, for which only a predicted structure was used. The higher the heat at saturation, the less dissolves.", "With the Al on Sr2, relaxing moves the nearest atoms: 4 N by 0.18 to 0.84 Å inwards. The Al ends 0.54 Å off the site, and as nearest neighbours has 4 N at 1.99 to 2.04 Å. By the cell's stress and the host's bulk modulus, each atom of Al would shrink the crystal by 22.0 Å³, or 94% of a mean atom's volume. For the fixed cell's strain, 0.03 eV has been taken off its energy there. For a large misfit, larger cells changed the heats by up to 0.2 eV in our three tests, and may change them by more. This state has no moments, and no run started with one on the solute.", "On Sr1 the Al would change the volume by −5.1 Å³, ends 0.93 Å off the site, has next to no moment, and has 2 N at 1.84 Å. On Au it would change the volume by +9.0 Å³, has next to no moment, and has 3 Au at 2.60 to 2.76 Å and 7 Sr at 3.22 to 3.69 Å.", "With the Al on N, a check fails. Of the 50 atoms over 5.3 Å away, it moves 2 by more than the 0.5 Å that is allowed. The largest such move is Au's 0.54 Å, so the supercell may be too small for it, or the crystal unstable. That bears only on a much dearer site's figure.", "No site between the atoms was calculated. Each cell was relaxed again after the Al had been pushed 0.3 Å off its place, so that no symmetry could hold it. That lowered the cell's energy by 0.69 eV for the lone Al on Sr1 and 0.05 eV for the lone Al on Au, and the results above are for those forms. A lower form may still have been missed. Zero-point motion and the entropy of vibrations are left out.", "Only the neutral solute was calculated. The host's bands only touch or overlap slightly, so the real crystal may have a gap, and a charged solute may then cost less.", "The remaining notes are on the crystal's structure and ground state.", "The ground state's bands, in r²SCAN, touch or overlap only slightly, and that functional can close a real gap."]}, "run_times": {"this_property": ["Choice of a supercell: 3 s on 16 vCPUs (AMD EPYC).", "r²SCAN single point, 3 runs (8 atoms, 216 k-points): 33 to 46 s each on 4 vCPUs (AMD EPYC), summing to 2.0 min.", "r²SCAN single point, 12 runs (72 atoms): from 53 s (8 k-points, spin-polarised) to 5.6 min (24 k-points) on 16 vCPUs, summing to 21 min.", "r²SCAN relaxation in a fixed cell, 15 runs (72 atoms, 8 k-points): from 40 s (4 steps) to 2.7 min (spin-polarised, 5 steps) on 16 vCPUs (AMD EPYC), summing to 18 min.", "Together these used 10 vCPU-hours.", "Its runs, timed or not, include those on the perfect crystal, but not any shared ones behind its elements' energies and its competing phases."]}}